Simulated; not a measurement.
{"formula": "Pd2Si", "space_group": "P-62m", "property": "surface energy and work function", "of": {"face": "(1 0 -1 0)", "termination": "Pd, with Si at 0.34 Å beneath it as cut"}, "method": {"name": "r²SCAN on a slab", "program": "dft", "known_error": "In our r²SCAN tests, work functions were 0.2 eV too low on average and up to 0.7 (37 faces of 16 crystals), and five elements' mean surface energies within 21% of measurement; compounds' are untested."}, "notes": ["The surface stress is rough: in our test on one face of a metal, it went from 0.8 to 1.9 N/m with the mesh and the thickness.", "The cut breaks 26.5 Pd–Si (2.41 to 2.65 Å) and 17.6 Pd–Pd (2.82 Å) bonds per nm², for the two new faces together.", "The slab is bare and stoichiometric. A learned potential (PET-OMat) chose its cut and starting positions, from which r²SCAN relaxed it. A reconstruction may have been missed, and no other thickness was tried."], "structure": {"cell": {"a": 6.464, "c": 3.509}, "sites": [["Pd", "3f", 0.3937, 0, 0], ["Pd", "3g", 0.7354, 0, 0.5], ["Si", "1a", 0, 0, 0], ["Si", "2d", "1/3", "2/3", 0.5]], "relaxed_in": "r²SCAN", "starting_structure": "a measured one from the Crystallography Open Database", "slab": {"atoms": 27, "thickness_A": 16.8, "surface_cell": {"a": 3.51, "b": 6.46, "gamma": 90.0}}}, "values": {"surface_energy_J_per_m2": 1.54, "work_function_eV": 4.68, "tensile_surface_stress_averaged_over_directions_N_per_m": 0.8, "outer_atoms_move_out_from_slab_middle_A": {"Pd": -0.19}}, "measured": ["Measured on Pd2Si (P-62m): work function 5.1 eV.", "Measured on Pd2Si (P-62m): work function 5.1 eV (approximate mid-value of reported values)."], "ground_state": {"method": "r²SCAN", "program": "dft", "energy_above_hull_meV_per_atom": 0, "magnetic_order": "none"}, "run_times": {"this_property": ["The learned potential PET-OMat, first guess at the structure, which DFT may not use (9 atoms): 10 s on 4 vCPUs (AMD EPYC).", "The learned potential PET-OMat, screening and relaxations of candidate slabs, 3 runs (at most 112 atoms): from 21 s (1 face) to 3.0 min (11 faces) on 16 vCPUs (Intel Xeon), summing to 4.0 min.", "r²SCAN relaxation in a fixed cell, 3 runs (cell with vacuum): from 58 s (27 atoms, 36 k-points, 5 steps) to 10 min (45 atoms, 25 k-points, 5 steps) on 16 vCPUs, summing to 15 min.", "r²SCAN single point, 3 runs (cell with vacuum): from 22 s (27 atoms, 81 k-points) to 1.8 min (27 atoms, 144 k-points) on 16 vCPUs, summing to 3.7 min.", "r²SCAN single point, 3 runs (9 atoms): from 57 s (1,539 k-points) to 3.9 min (1,792 k-points) on 4 vCPUs, summing to 8.2 min.", "Together these used 6.6 vCPU-hours.", "These runs were for 3 cuts of its faces together."]}}